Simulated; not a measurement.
{"formula": "ScInBr4", "space_group": "C2/m", "property": "relaxed structure and formation energy", "method": {"name": "r²SCAN+rVV10", "program": "dft", "known_error": "On layered crystals in our tests, it missed measured formation enthalpies by 0.08 eV per atom and volumes by 1.9% on average. Its competing phases and elements may have used any of our builds. Put on one zero, their energies agreed within 0.13 meV per atom in nine of ten, but about one magnetic run in fifty ended in another state."}, "notes": ["A learned potential took the relaxation's first steps, and DFT finished it. No distortion of lower symmetry was looked for, except any that an order of spins or orbitals brings, so the crystal may be unstable against one.", "The hull is built from a list of measured and predicted phases of these elements, in the same method. Most of those were relaxed by a learned potential and then loosely by DFT, which in a few left the potential's cell as it was.", "In our tests the cohesive energies of 22 transition metals missed by 0.4 eV per atom on average, and a compound carries its elements' errors in proportion.", "A label such as Br1 counts that element's sites, in the structure's order.", "The formation energy is relative to hcp Sc (ferromagnetic in r²SCAN+rVV10, unlike the real metal; the moments lower that metal by about 40 meV per Sc atom), fcc In and solid Br₂.", "Our list of phases has no other structure of this formula, so none was compared.", "The gap of a halide in r²SCAN+rVV10 is typically 25 to 35% too narrow, by our tests."], "values": {"formation_energy_eV_per_atom": -1.5, "energy_above_hull_meV_per_atom": 50, "cohesive_energy_eV_per_atom": 3.63, "band_gap_eV": 1.6, "gap_is_direct": false, "least_direct_gap_eV": 1.64, "density_g_per_cm3": 4.21, "volume_Å3_per_atom": 31.55, "magnetic_order": "none", "dimensions_of_bonding": 2, "is_polar": false, "nearest_neighbours_Å": {"Sc–Br": 2.6, "In–Br": 3.25}, "neighbours": {"Sc": "6 Br (2 at 2.60 and 4 at 2.69 Å) [ScBr₆ octahedron, angles 86 to 94°]", "In": "6 Br (2 at 3.25 and 4 at 3.26 Å)", "Br1": "1 Sc at 2.60 Å and 2 In at 3.26 Å", "Br2": "2 Sc at 2.69 Å (94° apart) and 1 In at 3.25 Å"}, "shortest_distances_of_other_pairs_Å": {"Sc–Sc": 3.93, "In–In": 3.93}, "lowest_mixture_of_other_formulas": [{"formula": "ScBr3", "space_group": "R-3", "share_of_atoms": 0.667, "formation_energy_eV_per_atom": -1.954, "structure_is_by_analogy": true}, {"formula": "InBr", "space_group": "Cmcm", "share_of_atoms": 0.333, "formation_energy_eV_per_atom": -0.741, "structure_is_from": "the Materials Project"}], "energy_above_that_mixture_meV_per_atom": 50}, "structure": {"cell": {"a": 12.365, "b": 3.932, "c": 8.118, "beta": 106.42}, "sites": [["Sc", "2a", 0, 0, 0], ["In", "2d", 0, 0.5, 0.5], ["Br", "4i", 0.1371, 0, 0.3092], ["Br", "4i", 0.3789, 0, 0.0891]], "relaxed_in": "r²SCAN+rVV10", "before_relaxation": {"source": "a calculated one from the Alexandria database", "space_group": "C2/m", "cell": {"a": 13.551, "b": 4.017, "c": 8.194, "beta": 105.06}, "sites": [["Sc", "2a", 0, 0, 0], ["In", "2d", 0, 0.5, 0.5], ["Br", "4i", 0.1209, 0, 0.3053], ["Br", "4i", 0.3865, 0, 0.0859]]}}, "notes_on_the_results": {"notes": ["Through its 6 Br, Sc shares edges with 2 Sc and 4 In. Through its 6 Br, In shares edges with 4 Sc and 2 In.", "The strongest bonds, judged by their lengths, form layers, and the shortest contact between those is Br–Br at 3.67 Å.", "No moments survive from a start with parallel spins.", "The band gap is indirect, from the zone-boundary point k = (0, 0, 0.5) to the zone-boundary point k = (1, 0, −0.5). The least direct gap lies at the zone-boundary point k = (1, 0, −0.5). Here k is in the reciprocal axes of the conventional cell."]}, "run_times": {"relaxation_and_ground_state": ["The learned potential PET-MAD, first guess at the structure, which DFT may not use (6 atoms): 8 s on 4 vCPUs (AMD EPYC).", "r²SCAN+rVV10 single point (6 atoms, 60 k-points, spin-polarised): 13 s on 4 vCPUs (Intel Xeon).", "r²SCAN+rVV10 relaxation (6 atoms, 60 k-points, 7 steps): 15 s on 4 vCPUs (Intel Xeon).", "r²SCAN+rVV10 relaxation (6 atoms, 225 k-points, 2 steps): 7 s on 16 vCPUs (Intel Xeon).", "r²SCAN+rVV10 single point with band energies, 5 runs (6 atoms, 60 k-points): from 7 s (bands at 11 k-points) to 14 s (bands at 88 k-points) on 4 vCPUs (Intel Xeon), summing to 47 s.", "Together these used 7.4 vCPU-minutes."]}}